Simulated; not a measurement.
{"formula": "Sr2Pd4InSn3", "space_group": "P-4m2", "property": "relaxed structure and formation energy", "method": {"name": "r²SCAN", "program": "dft", "known_error": "On alloys and other crystals with few anions or none in our tests, it missed measured formation enthalpies by 0.05 eV per atom and volumes by 1.5% on average. Its competing phases and elements may have used any of our builds. Put on one zero, their energies agreed within 0.13 meV per atom in nine of ten, but about one magnetic run in fifty ended in another state."}, "notes": ["A learned potential took the relaxation's first steps, and DFT finished it. No distortion of lower symmetry was looked for, except any that an order of spins or orbitals brings, so the crystal may be unstable against one.", "The values with spin–orbit coupling rest on a further run, with no atom moved. All the others leave it out.", "The hull is built from a list of measured and predicted phases of these elements, in the same method. Most of those were relaxed by a learned potential and then loosely by DFT, which in a few left the potential's cell as it was.", "In our tests the cohesive energies of 22 transition metals missed by 0.4 eV per atom on average, and a compound carries its elements' errors in proportion.", "The states at the Fermi level are averaged over about 0.1 eV.", "A label such as Pd1 counts that element's sites, in the structure's order.", "Our list of phases has no other structure of this formula, so none was compared.", "r²SCAN puts grey tin, the reference for Sn, about 0.1 eV per atom too far below white tin, the metal (against the real difference in Mehl et al., arXiv:2010.07168). So a metal's formation energy can be about 0.1 eV too high for each Sn atom, as our fit to measured intermetallics also finds, with a wide scatter. That changes its energy above the hull only where elemental Sn is a competing phase."], "structure": {"cell": {"a": 4.644, "c": 10.786}, "sites": [["Sr", "2g", 0, 0.5, 0.2437], ["Pd", "1a", 0, 0, 0], ["Pd", "1b", 0.5, 0.5, 0], ["Pd", "2g", 0, 0.5, 0.6321], ["In", "1c", 0.5, 0.5, 0.5], ["Sn", "1d", 0, 0, 0.5], ["Sn", "2g", 0, 0.5, 0.8784]], "relaxed_in": "r²SCAN", "before_relaxation": {"source": "a calculated one from the Alexandria database", "space_group": "P-4m2", "cell": {"a": 4.751, "c": 10.57}, "sites": [["Sr", "2g", 0, 0.5, 0.2422], ["Pd", "1a", 0, 0, 0], ["Pd", "1b", 0.5, 0.5, 0], ["Pd", "2g", 0, 0.5, 0.6301], ["In", "1c", 0.5, 0.5, 0.5], ["Sn", "1d", 0, 0, 0.5], ["Sn", "2g", 0, 0.5, 0.8809]]}}, "values": {"formation_energy_eV_per_atom": -0.744, "energy_above_hull_meV_per_atom": 0, "cohesive_energy_eV_per_atom": 3.96, "band_gap_eV": 0.0, "states_at_fermi_level_per_eV_per_atom": 0.51, "unenhanced_sommerfeld_coefficient_mJ_per_K2_per_mol_of_atoms": 1.2, "density_g_per_cm3": 7.65, "volume_Å3_per_atom": 23.26, "magnetic_order": "none", "formation_energy_with_spin_orbit_eV_per_atom": -0.74, "band_gap_with_spin_orbit_eV": 0.0, "states_at_fermi_level_with_spin_orbit_per_eV_per_atom": 0.51, "dimensions_of_bonding": 3, "is_polar": false, "nearest_neighbours_Å": {"Pd–Sn": 2.66, "Pd–In": 2.72, "Sr–Pd": 3.51}, "neighbours": {"Sr": "8 Pd (4 at 3.51 and 4 at 3.55 Å), 6 Sn (4 at 3.54 and 2 at 3.61 Å) and 2 In at 3.61 Å [1 more Sn at 3.94 Å]", "Pd1 and Pd2": "4 Sn at 2.67 Å, 4 Pd at 3.28 Å and 4 Sr at 3.51 Å", "Pd3": "3 Sn (1 at 2.66 and 2 at 2.72 Å), 2 In at 2.72 Å and 4 Sr at 3.55 Å", "In": "4 Pd at 2.72 Å, 4 Sn at 3.28 Å and 4 Sr at 3.61 Å [distorted cuboctahedron]", "Sn1": "4 Pd at 2.72 Å, 4 In at 3.28 Å and 4 Sr at 3.61 Å [distorted cuboctahedron]", "Sn2": "5 Pd (1 at 2.66 and 4 at 2.67 Å) and 4 Sr at 3.54 Å [1 more Sr at 3.94 Å]"}, "lowest_mixture_of_other_formulas": [{"formula": "SrPd2Sn2", "space_group": "P2_1/m", "share_of_atoms": 0.5, "formation_energy_eV_per_atom": -0.747, "structure_is_from": "OQMD"}, {"formula": "SrPd2InSn", "space_group": "P2_1/m", "share_of_atoms": 0.5, "formation_energy_eV_per_atom": -0.732, "structure_is_from": "OQMD"}], "energy_above_that_mixture_meV_per_atom": -5}, "notes_on_the_results": {"notes": ["The formation energy is relative to fcc Sr (ferromagnetic in r²SCAN, unlike the real metal; the moments lower that metal by about 8 meV per Sr atom), fcc Pd (ferromagnetic in r²SCAN, unlike the real metal; the moments lower that metal by about 10 meV per Pd atom), tetragonal In and grey Sn.", "The relaxed crystal is itself among the listed phases, one from Alexandria.", "No lower state came from starting with parallel or opposed spins."]}, "run_times": {"relaxation_and_ground_state": ["The learned potential PET-MAD, first guess at the structure, which DFT may not use (10 atoms): 14 s on 4 vCPUs (AMD EPYC).", "r²SCAN single point, 10 runs (10 atoms): from 13 s (144 k-points, light settings) to 32 s (144 k-points, spin-polarised, light settings) on 4 vCPUs (AMD EPYC), summing to 3.8 min.", "r²SCAN single point, 2 runs (20 atoms, 72 k-points, spin-polarised, light settings): 18 to 21 s each on 16 vCPUs (AMD EPYC).", "r²SCAN relaxation (10 atoms, 192 k-points, 5 steps): 11 s on 16 vCPUs (AMD EPYC).", "r²SCAN single point with band energies (10 atoms, 196 k-points, bands at 111 k-points): 18 s on 16 vCPUs (AMD EPYC).", "r²SCAN single point with density of states (10 atoms, 147 k-points, 1,176-point k-mesh for the density of states): 19 s on 16 vCPUs (AMD EPYC).", "r²SCAN+SOC single point with density of states (10 atoms, 147 k-points, 1,176-point k-mesh for the density of states): 45 s on 16 vCPUs (AMD EPYC).", "Together these used 51 vCPU-minutes."]}}